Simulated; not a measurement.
{"series": "C on B's site in different crystals, at a charge of 0, as a scatterer of heat", "what_changes": "the host, in order of its own conductivity", "about": "These values are gathered from the members' own records, and the series may have further members that aren't given here. A pair of members is compared in the methods that have both. The methods disagree on it if two put it in opposite orders, each by more than any stated margin, and it's otherwise too close to tell if one is within that margin. Signs are counted likewise. A percentage is null where the mean size is within the margin. Agreement between methods doesn't show that they're right.", "quantities": [{"quantity": "the thermal resistivity that 1e20 defects per cm³ add at 300 K, in m K/kW", "methods_and_checks": ["Each value is from VASP's force constants in that method, our T-matrix for one defect, and phono3py's Boltzmann equation, with our own sum over the three lowest branches. HSE06 and PBEsol take part of their force constants from r²SCAN, so the three aren't independent. Scattering by free carriers is left out, and for dopants that give them the measured added resistivity is typically four times r²SCAN's. For other impurities r²SCAN's is typically off by a factor of 1.6, either way. Both missed our pass mark of 1.5. Defects nearly always lower the conductivity, so the tally of signs says little here."], "members": [{"member": "BP", "r²SCAN": 0.374, "HSE06": 0.35, "PBEsol": 0.278}, {"member": "cubic BN", "r²SCAN": 0.541, "HSE06": 0.491, "PBEsol": 0.481}, {"member": "BAs", "note": "It's rough in every method, for a reason that its own record gives.", "r²SCAN": 3.85, "HSE06": 3.23, "PBEsol": 2.71}], "agreement": {"all methods": {"on_each_member's_sign": {"agree": 3, "disagree": 0}, "on_each_pair's_order": {"agree": 3, "disagree": 0}}, "HSE06 against r²SCAN": {"on_each_member's_sign": {"agree": 3, "disagree": 0}, "on_each_pair's_order": {"agree": 3, "disagree": 0}, "mean_difference": -0.231, "mean_absolute_difference_as_percent_of_the_mean_size": 14.6, "mean_absolute_difference_in_changes_between_members_as_percent_of_their_mean_size": 17.1}, "PBEsol against r²SCAN": {"on_each_member's_sign": {"agree": 3, "disagree": 0}, "on_each_pair's_order": {"agree": 3, "disagree": 0}, "mean_difference": -0.432, "mean_absolute_difference_as_percent_of_the_mean_size": 27.2, "mean_absolute_difference_in_changes_between_members_as_percent_of_their_mean_size": 31.1}}}, {"quantity": "the fall in the conductivity, as a mean over directions, at 300 K with 1e20 defects per cm³, in per cent", "methods_and_checks": ["Each value is from VASP's force constants in that method, our T-matrix for one defect, and phono3py's Boltzmann equation, with our own sum over the three lowest branches. HSE06 and PBEsol take part of their force constants from r²SCAN, so the three aren't independent. Scattering by free carriers is left out, and for dopants that give them the measured added resistivity is typically four times r²SCAN's. For other impurities r²SCAN's is typically off by a factor of 1.6, either way. Both missed our pass mark of 1.5. Defects nearly always lower the conductivity, so the tally of signs says little here."], "members": [{"member": "BP", "r²SCAN": 14.4, "HSE06": 15.2, "PBEsol": 11.7}, {"member": "cubic BN", "r²SCAN": 29.9, "HSE06": 30.1, "PBEsol": 28.9}, {"member": "BAs", "note": "It's rough in every method, for a reason that its own record gives.", "r²SCAN": 84.8, "HSE06": 83.9, "PBEsol": 77.2}], "agreement": {"margin": 1.0, "all methods": {"on_each_member's_sign": {"agree": 3, "disagree": 0}, "on_each_pair's_order": {"agree": 3, "disagree": 0}}, "HSE06 against r²SCAN": {"on_each_member's_sign": {"agree": 3, "disagree": 0}, "on_each_pair's_order": {"agree": 3, "disagree": 0}, "mean_difference": 0.0333, "mean_absolute_difference_as_percent_of_the_mean_size": 1.5, "mean_absolute_difference_in_changes_between_members_as_percent_of_their_mean_size": 2.4}, "PBEsol against r²SCAN": {"on_each_member's_sign": {"agree": 3, "disagree": 0}, "on_each_pair's_order": {"agree": 3, "disagree": 0}, "mean_difference": -3.77, "mean_absolute_difference_as_percent_of_the_mean_size": 8.8, "mean_absolute_difference_in_changes_between_members_as_percent_of_their_mean_size": 9.4}}}, {"quantity": "the guest's mean stiffness against being moved alone, as a change in per cent from that of the atom that it replaces", "methods_and_checks": ["Each value is from VASP's force constants in that method, our T-matrix for one defect, and phono3py's Boltzmann equation, with our own sum over the three lowest branches. HSE06 and PBEsol take part of their force constants from r²SCAN, so the three aren't independent. Scattering by free carriers is left out, and for dopants that give them the measured added resistivity is typically four times r²SCAN's. For other impurities r²SCAN's is typically off by a factor of 1.6, either way. Both missed our pass mark of 1.5."], "members": [{"member": "BP", "r²SCAN": -13.0, "HSE06": -8.0, "PBEsol": -10.0}, {"member": "cubic BN", "r²SCAN": 9.0, "HSE06": 10.0, "PBEsol": 9.0}, {"member": "BAs", "note": "It's rough in every method, for a reason that its own record gives.", "r²SCAN": -20.0, "HSE06": -15.0, "PBEsol": -15.0}], "agreement": {"margin": 2.0, "all methods": {"on_each_member's_sign": {"agree": 3, "disagree": 0}, "on_each_pair's_order": {"agree": 3, "disagree": 0}}, "HSE06 against r²SCAN": {"on_each_member's_sign": {"agree": 3, "disagree": 0}, "on_each_pair's_order": {"agree": 3, "disagree": 0}, "mean_difference": 3.67, "mean_absolute_difference_as_percent_of_the_mean_size": 26.2, "mean_absolute_difference_in_changes_between_members_as_percent_of_their_mean_size": 13.8}, "PBEsol against r²SCAN": {"on_each_member's_sign": {"agree": 3, "disagree": 0}, "on_each_pair's_order": {"agree": 3, "disagree": 0}, "mean_difference": 2.67, "mean_absolute_difference_as_percent_of_the_mean_size": 19.0, "mean_absolute_difference_in_changes_between_members_as_percent_of_their_mean_size": 17.2}}}]}